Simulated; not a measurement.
{"property": "hyperfine couplings of a paramagnetic defect, as ESR and ENDOR would see them", "host": "silicon", "formula": "Si", "defect": "Se on a site of Si", "symbol": "Se_Si", "charge": 1, "spin_S": "1/2", "method": "Every coupling is calculated by DFT, and not measured, in the plane-wave PAW program VASP 6.6.1 (a patched build), with the tensors as in Szász, Hornos, Marsman and Gali (Phys. Rev. B 88, 075202). Each is under its method's name: the screened hybrid HSE06; DD-PBE0, an unscreened hybrid with a share of 1/ε∞ = 0.089 of exact exchange (with ε∞ from HSE06 in our DFT code); the meta-GGA r²SCAN; or the GGA PBEsol. With less exact exchange a trapped carrier tends to spread further. The cell has 216 sites, on r²SCAN's lattice from our DFT code, with the Γ point alone, a cutoff of 280 eV and the PAW files Se_GW and Si_GW. The starting structure and the spin came from an earlier search over sites, shapes and spins, in r²SCAN and HSE06 in our DFT code. HSE06 relaxed it at that spin, aiming at forces under 0.05 eV/Å. Each method was then made self-consistent at that one structure and spin, from HSE06's orbitals. To show the one k-point's error, which is probably smaller in the hybrids, PBEsol was also run on a 2×2×2 Monkhorst–Pack mesh. It leaves out the frozen core's polarisation at Se and Si. The calculation is scalar-relativistic, with no spin–orbit coupling, and so has no g shift and no orbital term. It has no vibrations either. Nuclear spins, moments and abundances are from EasySpin's table, after Stone (IAEA INDC(NDS)-0658 and 0650).", "lab_check": "For nuclei other than transition-metal guests' own, the method passed its check against 73 measured couplings of 45 centres: HSE06's median error in a coupling's size was 7%, with 65 within 30%. DD-PBE0's was 7%, r²SCAN's 10% and PBEsol's 19%. HSE06's median error in 16 measured quadrupole couplings' sizes was 8%, and 58 of 71 centres had the point group of their source's model. Signs weren't checked, and many of the measured values were read from abstracts or from others' tables. Another 8 measured centres have no finished calculation. This centre was among the measured ones, and HSE06's error in size was +9% for the coupling of Se that it puts at 1806 MHz.", "known_error": "In tests in HSE06 on a few centres, the largest coupling of the atom with the most spin changed by up to 7% in a cell twice as large (5 centres, in SiC, AlN, Si₃N₄ and HfO₂), by up to 3% with a higher cutoff and finer grids (9 centres), and by under 1% when relaxed further (10). In the first two of those tests, weaker couplings changed by up to 11% and 6%. All of those were at the Γ point. For five more centres in smaller cells of InGaZnO₄, In₂O₃ and ZnO, three of them at a mean-value point, the higher cutoff and finer grids changed none by over 4%. In narrower gaps the spin reaches further, and the errors are larger: for Se⁺ in Si, in PBEsol, 512 sites on a mesh changed the nearest Si's coupling by about 20%, and a weaker one by over a factor of two. Each PAW file was tested on a few small radicals or free ions, against all-electron X2C in PySCF in the same functional, with the coupling's operator by our own code. Each isotope below has VASP's error in a for the worst test with s-like spin, and for the worst with pure p or d spin, whose a comes from polarisation alone, where there was such a test. Those errors are percentages of the all-electron HSE06 value, and a positive one lies on the side away from zero. With p or d spin, much of r²SCAN's and PBEsol's difference from HSE06 in a is this error in the core's treatment, so b and the atoms' spins compare the functionals more fairly. The field gradients weren't tested in that way. Quadrupole couplings of B, Zn, Ga, Ge and In may be somewhat off. Searching 61 defects again, with three times the random moves, found a lower state at 7 of their 183 stable charges (4%).", "definitions": "Couplings are for H = S·A·I, with the state's whole spin S, and include the sign of the isotope's magnetic moment. The isotropic part a is the contact term. The axial part b is half of the dipolar principal value of largest size, so an axial tensor has a + 2b along its axis and a − b across it. At g = 2, 28.0 MHz splits a line by 1 mT. Vzz is the electric field gradient's principal value of largest size, and η is |Vxx − Vyy|/|Vzz|. In the methods other than HSE06, b and Vzz are from the principal values whose axes lie nearest to HSE06's. An atom's spin is the net spin, in electrons, of all the space that is nearer to it than to any other atom, so a vacancy's is shared among its neighbours. The parts by angular momentum are those within its PAW sphere, which misses much of a diffuse orbital and can take in some of a neighbour's. Places are in Å from the defect's middle. They and the axes are in the Cartesian frame of the primitive cell below. A small v is a vacancy.", "structure_in_HSE06": {"in_words": "One Se lies on a 4-fold site of Si, with 4 Si at 2.51 to 2.54 Å.", "atoms_as_element_x_y_z_spin": ["Se 0.00 0.00 0.00 0.03", "Si -1.45 -1.45 1.45 0.11", "Si 1.46 -1.47 -1.46 0.11", "Si 1.46 1.46 1.47 0.11", "Si -1.47 1.46 -1.46 0.11"]}, "spin_on_all_atoms_by_element": {"HSE06": {"Se": 0.03, "Si": 0.97}, "DD-PBE0": {"Se": 0.03, "Si": 0.97}, "r²SCAN": {"Se": 0.02, "Si": 0.98}, "PBEsol": {"Se": 0.04, "Si": 0.96}, "PBEsol on the mesh": {"Se": 0.04, "Si": 0.96}}, "isotopes": {"⁷⁷Se": {"I": "1/2", "γ/2π_MHz/T": 8.157, "natural_abundance_percent": 7.63, "tests_on_radicals": {"with s-like spin": {"all_electron_a_in_HSE06_MHz": 1098, "VASP's_error_percent": {"HSE06": 2, "r²SCAN": -3, "PBEsol": 5}}, "with pure p spin": {"all_electron_a_in_HSE06_MHz": -26.3, "VASP's_error_percent": {"HSE06": 36, "r²SCAN": 220, "PBEsol": -86}}, "VASP's_error_in_b_in_HSE06_percent": 2}}, "²⁹Si": {"I": "1/2", "γ/2π_MHz/T": -8.465, "natural_abundance_percent": 4.6832, "tests_on_radicals": {"with s-like spin": {"all_electron_a_in_HSE06_MHz": -416, "VASP's_error_percent": {"HSE06": 1, "r²SCAN": -5, "PBEsol": 2}}, "with pure p spin": {"all_electron_a_in_HSE06_MHz": -145, "VASP's_error_percent": {"HSE06": 3, "r²SCAN": -15, "PBEsol": 8}}, "VASP's_error_in_b_in_HSE06_percent": -1}}}, "about_the_shells": "No symmetry was imposed on the runs. The approximate point group has those of the crystal's operations that keep the nearby atoms within 0.07 Å (0.2 Å in a flexible network, if its bonds match), and the main spins and their couplings within 15%, in HSE06 or on a mesh if one was run. Spins and tensors are averaged over it, since the supercell and its k-point often have less symmetry than the defect. Where they split like nuclei by more than that, the group found is too low. A shell is the nuclei of one element that lie about as far from the defect's middle and whose principal values match within about 5% of the largest, by symmetry or by chance. Its values are their mean, and its place, neighbours and axis are those of one of them. Only the defect's own atoms, those with the most spin and the most strongly coupled are given, and none that lies nearly as close to the defect's image in the next cell. The values are for one frozen structure, whose spin can be gathered on fewer atoms than ESR finds. A real centre that hops or tunnels between like distortions shows their average, and one on another of the host's sites may differ.", "approximate_point_group": "Td", "shells": [{"nucleus": "⁷⁷Se", "count": 1, "role": "the defect's own", "place_Å": "0.00 0.00 0.00", "from_the_nearest_atom_with_the_most_spin_Å": 2.51, "neighbours": "4 Si at 2.51 to 2.54 Å", "spin_on_each_atom": {"HSE06": 0.027, "DD-PBE0": 0.033, "r²SCAN": 0.019, "PBEsol": 0.039, "PBEsol on the mesh": 0.041}, "spin_in_its_sphere_in_HSE06": {"s": 0.052, "p": -0.028, "d": 0.001}, "isotropic_a_MHz": {"HSE06": 1806, "DD-PBE0": 1653, "r²SCAN": 1686, "PBEsol": 1418, "PBEsol on the mesh": 1451}, "axial_b_MHz": {"HSE06": 0.0, "DD-PBE0": 0.0, "r²SCAN": 0.0, "PBEsol": 0.0, "PBEsol on the mesh": 0.0}, "principal_values_in_HSE06_MHz": [1806, 1806, 1806]}, {"nucleus": "²⁹Si", "count": 4, "role": "the one with the most spin in HSE06", "place_Å": "1.46 -1.47 -1.46", "neighbours": "3 Si at 2.34 Å and 1 Se at 2.53 Å", "spin_on_each_atom": {"HSE06": 0.114, "DD-PBE0": 0.108, "r²SCAN": 0.117, "PBEsol": 0.095, "PBEsol on the mesh": 0.098}, "spin_in_its_sphere_in_HSE06": {"s": 0.003, "p": 0.039}, "isotropic_a_MHz": {"HSE06": -22.0, "DD-PBE0": -18.8, "r²SCAN": -32.5}, "axial_b_MHz": {"HSE06": -12.5, "DD-PBE0": -12.1, "r²SCAN": -13.0, "PBEsol": -10.5, "PBEsol on the mesh": -11.0}, "principal_values_in_HSE06_MHz": [-47.0, -9.42, -9.42], "axis_of_b_in_HSE06": "0.58 -0.58 -0.58"}, {"nucleus": "²⁹Si", "count": 12, "place_Å": "5.45 5.45 0.00", "from_the_nearest_atom_with_the_most_spin_Å": 5.83, "neighbours": "4 Si at 2.36 Å", "spin_on_each_atom": {"HSE06": 0.006, "DD-PBE0": 0.006, "r²SCAN": 0.006, "PBEsol": 0.006, "PBEsol on the mesh": 0.006}, "spin_in_its_sphere_in_HSE06": {"s": 0.001, "p": 0.001}, "isotropic_a_MHz": {"HSE06": -13.0, "DD-PBE0": -13.0, "r²SCAN": -13.0}, "axial_b_MHz": {"HSE06": -0.4, "DD-PBE0": -0.4, "r²SCAN": -0.43, "PBEsol": -0.37, "PBEsol on the mesh": -0.48}, "principal_values_in_HSE06_MHz": [-13.8, -12.6, -12.6], "axis_of_b_in_HSE06": "-0.52 -0.52 0.67"}, {"nucleus": "²⁹Si", "count": 12, "place_Å": "1.37 4.09 4.09", "from_the_nearest_atom_with_the_most_spin_Å": 3.71, "neighbours": "4 Si at 2.35 to 2.36 Å", "spin_on_each_atom": {"HSE06": 0.009, "DD-PBE0": 0.009, "r²SCAN": 0.009, "PBEsol": 0.009, "PBEsol on the mesh": 0.009}, "spin_in_its_sphere_in_HSE06": {"s": 0.001, "p": 0.001, "d": 0.001}, "isotropic_a_MHz": {"HSE06": -9.34, "DD-PBE0": -8.85, "r²SCAN": -9.16, "PBEsol on the mesh": -6.71}, "axial_b_MHz": {"HSE06": -0.56, "DD-PBE0": -0.53, "r²SCAN": -0.56, "PBEsol": -0.46, "PBEsol on the mesh": -0.43}, "principal_values_in_HSE06_MHz": [-10.4, -9.11, -8.45], "axis_of_b_in_HSE06": "0.88 0.33 0.33"}, {"nucleus": "²⁹Si", "count": 12, "place_Å": "-2.74 -2.74 -0.02", "from_the_nearest_atom_with_the_most_spin_Å": 2.34, "neighbours": "4 Si at 2.34 to 2.36 Å", "spin_on_each_atom": {"HSE06": 0.008, "DD-PBE0": 0.008, "r²SCAN": 0.006, "PBEsol": 0.009, "PBEsol on the mesh": 0.009}, "spin_in_its_sphere_in_HSE06": {"s": -0.001, "p": -0.002, "d": 0.002}, "isotropic_a_MHz": {"HSE06": 5.26, "DD-PBE0": 4.49, "r²SCAN": 6.05, "PBEsol on the mesh": 2.3}, "axial_b_MHz": {"HSE06": 0.23, "DD-PBE0": 0.2, "r²SCAN": 0.36, "PBEsol": 0.14, "PBEsol on the mesh": 0.15}, "principal_values_in_HSE06_MHz": [5.71, 5.03, 5.02], "axis_of_b_in_HSE06": "0.50 0.50 0.71"}, {"nucleus": "²⁹Si", "count": 12, "place_Å": "-4.10 -1.36 -1.36", "from_the_nearest_atom_with_the_most_spin_Å": 3.86, "neighbours": "4 Si at 2.35 to 2.36 Å", "spin_on_each_atom": {"HSE06": 0.006, "DD-PBE0": 0.006, "r²SCAN": 0.006, "PBEsol": 0.006, "PBEsol on the mesh": 0.006}, "spin_in_its_sphere_in_HSE06": {"p": 0.001}, "isotropic_a_MHz": {"HSE06": -3.75, "DD-PBE0": -3.41, "r²SCAN": -4.23, "PBEsol": -2.81, "PBEsol on the mesh": -3.68}, "axial_b_MHz": {"HSE06": -0.46, "DD-PBE0": -0.46, "r²SCAN": -0.54, "PBEsol": -0.45, "PBEsol on the mesh": -0.46}, "principal_values_in_HSE06_MHz": [-4.67, -3.38, -3.18], "axis_of_b_in_HSE06": "0.74 -0.48 -0.48"}, {"nucleus": "²⁹Si", "count": 6, "place_Å": "5.45 0.00 0.00", "from_the_nearest_atom_with_the_most_spin_Å": 4.5, "neighbours": "4 Si at 2.36 Å", "spin_on_each_atom": {"HSE06": 0.0, "DD-PBE0": 0.0, "r²SCAN": 0.0, "PBEsol": 0.001, "PBEsol on the mesh": 0.001}, "isotropic_a_MHz": {"HSE06": -4.37, "DD-PBE0": -4.8, "r²SCAN": -4.49, "PBEsol on the mesh": -4.85}, "axial_b_MHz": {"HSE06": 0.08, "DD-PBE0": 0.07, "r²SCAN": 0.1, "PBEsol": 0.06, "PBEsol on the mesh": 0.07}, "principal_values_in_HSE06_MHz": [-4.47, -4.43, -4.2], "axis_of_b_in_HSE06": "0.00 -0.71 0.71"}, {"nucleus": "²⁹Si", "count": 24, "place_Å": "-2.73 5.45 2.73", "from_the_nearest_atom_with_the_most_spin_Å": 5.92, "neighbours": "4 Si at 2.36 Å", "spin_on_each_atom": {"HSE06": 0.001, "DD-PBE0": 0.001, "r²SCAN": 0.001, "PBEsol": 0.002, "PBEsol on the mesh": 0.001}, "isotropic_a_MHz": {"HSE06": -2.6, "DD-PBE0": -2.79, "r²SCAN": -2.69, "PBEsol on the mesh": -1.66}, "axial_b_MHz": {"HSE06": -0.09, "DD-PBE0": -0.08, "r²SCAN": -0.1, "PBEsol": -0.07, "PBEsol on the mesh": -0.05}, "principal_values_in_HSE06_MHz": [-2.77, -2.55, -2.47], "axis_of_b_in_HSE06": "0.67 0.34 -0.67"}], "agreement_between_methods": {"about": "Each is against HSE06. The overlap is 1 − Σ|s − s′|/Σ(|s| + |s′|) over all atoms, and is 1 where their spins are the same. The counts and the mean are over the shells above that have a principal value of 5 MHz or more in HSE06, and the mean is of the changes' sizes, in the principal value whose axis lies nearest to that of HSE06's largest.", "DD-PBE0": {"overlap_of_the_atoms'_spins": 0.97, "shells_with_the_same_sign_of_a": "5 of 5", "same_strongest_shell": true, "mean_change_in_the_largest_principal_value_percent": 7}, "r²SCAN": {"overlap_of_the_atoms'_spins": 0.96, "shells_with_the_same_sign_of_a": "5 of 5", "same_strongest_shell": true, "mean_change_in_the_largest_principal_value_percent": 10}, "PBEsol": {"overlap_of_the_atoms'_spins": 0.92, "shells_with_the_same_sign_of_a": "5 of 5", "same_strongest_shell": true, "mean_change_in_the_largest_principal_value_percent": 20}}, "host_crystal": {"space_group": "Fd-3m", "primitive_cell_Å": ["0.0000 2.7221 -2.7221", "-2.7221 -2.7221 0.0000", "0.0000 2.7221 2.7221"], "supercell_matrix": [[-3, -6, -3], [-3, 0, 3], [-3, 0, -3]], "nearest_image_Å": 16.3}, "run_times": ["a rough start in PBEsol or PBEsol+U, an HSE06 relaxation, and the couplings in HSE06 and then in the three other methods, and in PBEsol on a mesh, in VASP (216 atoms): 3,407 s on 32 vCPUs (Intel Xeon)."]}